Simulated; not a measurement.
{"formula": "Ge3N4", "space_group": "P31c", "property": "doping limits", "method": {"name": "r²SCAN supercells of the charged native defects, at one k-point, corrected for their size, and set against HSE06's band edges", "program": "VASP 6.6.1, with our DFT code for the band edges and the permittivity, and pydefect 0.10.1 for the correction", "known_error": "Where two crystals' limits differed by 0.75 eV or more, the one with the lower value had reached the higher measured carrier density in 26 of 26 p-type pairs, mostly against three oxides, and 36 of 47 n-type ones, and in wide gaps the limits can be too hopeful by 0.7 eV or more."}, "notes": ["A limit is the Fermi level at which the first of these native defects costs nothing, and says nothing of whether a dopant dissolves or is shallow.", "The remaining notes are on the crystal's structure and ground state.", "The gap in r²SCAN is typically 20 to 30% too narrow, by our tests."], "caution": "Some of these results are doubtful; see the notes after them.", "values": {"host_band_gap_eV": 3.8, "p_type_limit_above_valence_band_eV": 0.81, "n_type_limit_below_conduction_band_eV": -0.26, "growth_for_these_limits": "the one that needs the least gas"}, "structure": {"cell": {"a": 8.215, "c": 5.94}, "sites": [["Ge", "6c", 0.0823, 0.5115, 0], ["Ge", "6c", 0.0859, 0.8326, 0.2963], ["N", "2a", 0, 0, 0.2972], ["N", "2b", "1/3", "2/3", 0.9391], ["N", "6c", 0.0032, 0.6835, 0.0428], ["N", "6c", 0.0447, 0.3884, 0.2722]], "relaxed_in": "r²SCAN", "starting_structure": "a calculated one from the Materials Project"}, "ground_state": {"method": "r²SCAN", "program": "our DFT code", "energy_above_hull_meV_per_atom": 0, "magnetic_order": "none"}, "notes_on_the_results": {"notes": ["The limits are from vacancies of Ge and N; interstitial Ge and N; the antisites N on Ge and Ge on N. Of the sites of N, only three were calculated. Net charges are in brackets, with any spin. With its electrons paired, each is taken at its usual charges, or, if it has none, at growing charges of both signs, up to one that is too great for it, and beyond 4 only as far as its ions' full charges lead. Unpaired electrons are tried where one of those states has a level for them. A listed state needn't be the defect's stable one anywhere in the gap, and at a high charge may include carriers that the host traps beside it. The supercell has 84 atoms, and its images lie 10.1 Å apart. There, at one mean-value k-point, away from Γ, VASP relaxed 127 defect structures with PBEsol, and then, with r²SCAN, each defect's best at each charge that it held. A relaxation stops, often at its first step in the second functional, once it is predicted to gain under 4 meV more in the first or 8 meV in the second, and that gain is counted. One that runs out of steps may have up to 50 meV left. The size correction (after Kumagai and Oba) uses a static permittivity of 9.1 to 9.2 by axis.", "Aligned by the mean electrostatic potential, HSE06's valence-band top lies 0.63 eV below r²SCAN's, and its conduction-band bottom 0.32 eV above r²SCAN's, whose gap is 2.84 eV with the supercell's settings. The chemical potentials are bounded by the crystal's competing phases, calculated in our DFT code with r²SCAN at 0 K, and by N₂ at 1000 K and 1 bar, with free energies from CODATA and the NIST-JANAF tables. Any lower form of its own formula is ignored.", "p-type limit: 0.81 eV, counted from the valence-band top into the gap. With the Fermi level there, interstitial Ge (2+) costs nothing. This is with chemical potentials, counted from the elements at 0 K, of 0.00 eV for Ge and −0.29 eV for N, in equilibrium with elemental Ge. By these energies the crystal can't form from N₂ at 1000 K and 1 bar (−1.03 eV for N), so the growth that needs the least of that gas is taken, whether or not it is the best. For p-type doping it is usually the worst.", "In that growth, with the Fermi level at the valence-band top, the formation energies, in the order in which the donors would pin it, are −1.62 eV for interstitial Ge (2+), −0.55 eV for Ge on N (3+), 0.46 eV for interstitial N (3+), 0.68 eV for Ge on N (4+, spin 1/2), 0.90 eV for Ge on N (5+), 1.08 eV for Ge on N (2+, spin 1/2), 1.42 eV for interstitial N (2+, spin 1/2), 0.84 eV for the N vacancy (+), 1.14 eV for interstitial Ge (+, spin 1/2), 1.50 eV for Ge on N (+), 2.27 eV for interstitial N (+, spin 1), 5.36 eV for N on Ge (2+, spin 1/2) and 6.11 eV for N on Ge (+). Where a defect costs more at a greater charge, by these energies it never takes that charge with the Fermi level in the gap. Interstitial Ge (2+) has 1 N at 2.10 Å.", "n-type limit: −0.26 eV, counted from the conduction-band bottom into the gap, and so inside the band. Only with the Fermi level there would the N vacancy (3−) cost nothing. In a gap this wide, the error in that edge leaves it open whether n-type doping is hindered. This is in the same growth.", "In that growth, with the Fermi level at the conduction-band bottom, the formation energies, in the order in which the acceptors would pin it, are 0.77 eV for the N vacancy (3−), 0.73 eV for the N vacancy (2−, spin 1/2), 2.75 eV for the Ge vacancy (4−), 2.16 eV for interstitial N (3−), 1.06 eV for the N vacancy (−), 5.39 eV for N on Ge (5−), 3.48 eV for the Ge vacancy (3−, spin 1/2), 4.68 eV for N on Ge (4−, spin 1/2), 7.54 eV for N on Ge (6−, spin 1/2), 9.12 eV for N on Ge (7−), 2.83 eV for interstitial N (2−, spin 1/2), 4.92 eV for N on Ge (3−), 5.83 eV for Ge on N (3−), 5.15 eV for N on Ge (2−, spin 1/2), 5.16 eV for Ge on N (2−, spin 1/2), 2.95 eV for Ge on N (−), 3.45 eV for interstitial N (−) and 6.09 eV for N on Ge (−). Where a defect costs more at a greater charge, by these energies it never takes that charge with the Fermi level in the gap. Around the N vacancy (3−), its 3 nearest Ge (at first 1.83 Å away) move about 0.2 Å inwards.", "HSE06 often falls short in a gap this wide. DD-RSH-CAM, a hybrid whose exact exchange follows the crystal's screening in r²SCAN, puts the band edges 4.5 eV apart, by our DFT code and without spin–orbit coupling. With its edges in place of HSE06's, the same defects would give a p-type limit of 1.33 eV and an n-type limit of −0.05 eV. In our tests on four oxides and nitrides, published n-type limits lay within about 0.2 eV of DD-RSH-CAM's, and three p-type ones between the two hybrids'.", "The N vacancy (3+), the N vacancy (2+), interstitial Ge (4+), interstitial Ge (3+), N on Ge (3+), Ge on N (7+) and Ge on N (6+) are left out, since each doesn't hold that charge here, and takes electrons from the valence band or from distant atoms. Whether a defect holds a charge was tested only in PBEsol or r²SCAN, so a state that is left out might be held with the Fermi level between r²SCAN's band edge and HSE06's."]}, "run_times": {"this_property": ["Our DFT code, r²SCAN single point (28 atoms, 36 k-points): 20 s on 4 vCPUs (AMD EPYC).", "Our DFT code, HSE06 single point with band energies (28 atoms, 36 k-points, bands at 1 k-point): 1.8 min on 16 vCPUs (AMD EPYC).", "Our DFT code, r²SCAN single point with band energies (28 atoms, 80 k-points, bands at 4 k-points): 23 s on 4 vCPUs (AMD EPYC).", "Our DFT code, r²SCAN DFPT Γ-point phonons, permittivity and Born charges with their ground state (28 atoms, 80 k-points, further k-points of its own for the field's response): 2.8 min on 16 vCPUs (AMD EPYC).", "pydefect, finite-size charge corrections, 159 runs: 2 to 4 s each on 4 vCPUs (AMD EPYC), summing to 6.5 min.", "Our DFT code, r²SCAN DFPT permittivity and Born charges with their ground state (28 atoms, 80 k-points, further k-points of its own for the field's response): 53 s on 16 vCPUs (AMD EPYC).", "Our DFT code, RPA@r²SCAN dielectric matrix at one q-point with its ground state (28 atoms, 2 k-points, 1,448 empty bands, 150 eV screening cutoff): 38 s on 16 vCPUs (AMD EPYC).", "Our DFT code, DD-RSH-CAM single point (28 atoms, 36 k-points): 85 s on 16 vCPUs (AMD EPYC).", "Our DFT code, DD-RSH-CAM's screened stand-in single point with band energies (28 atoms, 36 k-points, bands at 1 k-point): 2.9 min on 16 vCPUs (AMD EPYC).", "Its runs, timed or not, include those on the perfect crystal, and any on an element, but not those behind its hull of competing phases."]}}